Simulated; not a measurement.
{"formula": "C2H6P2S6", "space_group": "P2_1/c", "property": "Bader charges", "method": {"name": "r²SCAN+rVV10, with Bader's analysis of the density", "program": "our DFT code", "known_error": "In our tests on over 100 crystals, our DFT code's and VASP's mean charges of an element differed by 0.01 e in the median, and by about 0.3 e at most, in perchlorates, where our DFT code's match a calculation with all the electrons."}, "notes": ["Sites are numbered by element in the order of the structure's list, and are given only where an element's atoms differ by 0.05 e or more.", "A Bader charge is not an oxidation state: in a salt it's usually smaller, and in an alloy it also counts how the atoms share the space.", "Our own script averages the atoms' charges, and gives any maximum of the density on a bond between two like atoms of a non-metal or metalloid to those atoms.", "The remaining notes are on the crystal's structure and ground state.", "In a crystal of molecules, the gap in r²SCAN+rVV10 was typically 35 to 45% narrower than by G₀W₀ in our tests."], "values": {"mean_charges_e": {"C": -0.16, "H": 0.08, "P": 1.64, "S": -0.57}, "charges_of_unlike_sites_e": {"S1": -0.29, "S2": -0.9, "S3": -0.53}, "mean_basin_volumes_Å3": {"C": 10.6, "H": 6.1, "P": 10.4, "S": 28.7}}, "structure": {"cell": {"a": 8.619, "b": 8.121, "c": 7.65, "beta": 110.29}, "sites": [["C", "4e", 0.2036, 0.2299, 0.3821], ["H", "4e", 0.1111, 0.1574, 0.4156], ["H", "4e", 0.3216, 0.2215, 0.4969], ["H", "4e", 0.2161, 0.1852, 0.2535], ["P", "4e", 0.3389, 0.5826, 0.4368], ["S", "4e", 0.1278, 0.0601, 0.8544], ["S", "4e", 0.2668, 0.6901, 0.9096], ["S", "4e", 0.4997, -0.0003, 0.2027]], "relaxed_in": "r²SCAN+rVV10", "starting_structure": "a calculated one from the Materials Project"}, "ground_state": {"method": "r²SCAN+rVV10", "program": "our DFT code", "energy_above_hull_meV_per_atom": 13, "magnetic_order": "none"}, "run_times": {"this_property": ["Our DFT code, r²SCAN+rVV10 single point with Bader charges (32 atoms, 72 k-points): 16 s on 16 vCPUs (AMD EPYC)."]}}